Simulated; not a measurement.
{"material": "amorphous Si₆₂P₂₀Zn₁₈ oxide", "nominal_atomic_percent": {"O": 65.75, "P": 6.85, "Si": 21.23, "Zn": 6.16}, "how_its_cells_were_made": "The learned potential PET-MAD-S 1.6 cooled 6 melts of about 99 atoms (starting temperature 3900 to 4400 K) at 87 to 96 K/ps, with its pressure corrected to DFT's, to 45% of their starting temperature, and then to 300 K in a few ps. VASP, in r²SCAN+rVV10 without spin, then relaxed each glass's atoms and volume at 0 K. Springs kept the hot anions from pairing. So fast a quench leaves more disorder than a real glass has, and the composition may really crystallise or unmix.", "cells": 6, "density": {"method": "The volume that VASP's r²SCAN+rVV10 gave after the learned potential's quench.", "known_error": "It was 4% from the measured density (root mean square) in 45 oxide glasses and dense films.", "g_per_cm3": 2.67}, "thermal_conductivity": {"method": "Calculated by the harmonic theory of Allen and Feldman, in r²SCAN+rVV10 without spin, by our plane-wave PAW DFT code. That relaxed each cell's atoms again at its volume, to 0.003 eV/Å, and found its force constants by perturbation theory, at 500 eV and Γ. They were interpolated to 4×4×4 wavevectors, with the long-ranged forces of the Born charges. A mode's diffusivity sums its couplings to the others by the heat flux, and we gave that sum's delta function a Gaussian's standard deviation of 1.4 to 1.6 meV, which is four spacings of the lower half of the modes. The modes have Bose–Einstein statistics, and the structure is frozen at every temperature. Anharmonicity, the long free paths of sound waves, any electrons' heat and a film's interfaces are left out.", "known_error": "It usually reads low, and it failed its check on films. For about 55 bulk oxide glasses at room temperature, it gave a median 0.8 of the measured value, and 0.65 to 1.1 for eight in ten. About a quarter of those were measured as diffusivities, which we multiplied by our own heat capacities. For 19 oxide and nitride films the median was 0.8 too, but that range was 0.5 to 1.6, and it predicted the changes between one laboratory's films no better than assuming none. In–Zn and In–Ga–Zn oxides read 0.45 to 0.75, and no oxide of Hf or Zr could be checked. Other temperatures are nearly unchecked, and the cold values can be much lower still, as Si₃N₄'s was at 100 K.", "numerical_tests": "In tests on three to fourteen oxide cells each, other k-points, a higher cutoff or HSE06 moved the value at 300 K by under 2%. Twice the atoms moved Al₂O₃'s by 2%, and SiO₂'s by −1 ± 8%. VASP's force constants, with our own sum, agreed within 3% in two cells.", "at_300_k_w_per_m_k": 0.751, "its_standard_error_over_the_cells": 0.03, "by_cell_at_300_k_w_per_m_k": {"1": 0.67, "2": 0.822, "3": 0.674, "4": 0.855, "5": 0.705, "6": 0.78}, "thermal_diffusivity_at_300_k_mm2_per_s": 0.416, "by_temperature_w_per_m_k": {"100 K": 0.406, "150 K": 0.54, "200 K": 0.633, "250 K": 0.7, "300 K": 0.751, "400 K": 0.823, "500 K": 0.869, "600 K": 0.901}}, "minimum_thermal_conductivity": {"method": "Cahill and Pohl's formula, for comparison, with the speeds of sound from Voigt's averages of VASP's r²SCAN+rVV10 elastic constants. For those a learned potential proposed how the ions follow a strain.", "known_error": "For about 75 oxides and nitrides, the value at 300 K was a median 1.0 times the measured one, and 0.7 to 1.6 for eight in ten. Such cells' Young's moduli average about a fifth under the measured ones, so the speeds are probably a tenth low.", "longitudinal_and_transverse_speeds_km_per_s": [5.08, 2.99], "at_300_k_w_per_m_k": 0.94, "at_high_temperature_w_per_m_k": 1.1}, "thermodynamics": {"method": "Our harmonic sums over the same r²SCAN+rVV10 modes of our DFT code, at constant volume.", "known_error": "They weren't checked against measurements. They leave out anharmonicity, expansion, the glass transition and the configurational entropy.", "heat_capacity_j_per_g_k": {"100 K": 0.265, "150 K": 0.398, "200 K": 0.509, "250 K": 0.6, "300 K": 0.677, "400 K": 0.793, "500 K": 0.873, "600 K": 0.928}, "vibrational_entropy_at_300_k_j_per_k_and_mole_of_atoms": 15.8, "zero_point_energy_mev_per_atom": 99.5}, "vibrations": {"method": "Our sums over the same harmonic r²SCAN+rVV10 modes and Allen–Feldman diffusivities of our DFT code, with the cells pooled. A participation ratio is 1 where all atoms share a mode's energy equally.", "known_error": "They weren't checked against measurements. In four cells of various glasses, VASP's wavenumbers agreed within about 5 cm⁻¹ (root mean square). So small a cell describes the lowest band poorly, and overstates a localised mode's participation ratio.", "columns": ["per cent of the modes", "their mean diffusivity in mm²/s", "per cent of the conductivity at 300 K", "their mean participation ratio at Γ", "per cent of the infrared intensity at Γ, by the Born charges of every cell"], "by_wavenumber_per_cm": {"0 to 100": [8.4, 0.721, 23.4, 0.33, 0.3], "100 to 200": [12.9, 0.595, 28.8, 0.41, 1.0], "200 to 300": [11.4, 0.433, 17.2, 0.45, 1.4], "300 to 400": [12.1, 0.34, 12.8, 0.44, 3.7], "400 to 500": [11.6, 0.259, 8.2, 0.42, 10.3], "500 to 600": [7.1, 0.189, 3.0, 0.33, 4.4], "600 to 700": [4.6, 0.224, 1.9, 0.32, 2.7], "700 to 800": [5.8, 0.228, 1.9, 0.26, 4.3], "800 to 900": [4.2, 0.118, 0.6, 0.18, 3.3], "900 to 1000": [3.7, 0.092, 0.3, 0.09, 16.3], "1000 to 1100": [7.4, 0.169, 0.8, 0.18, 29.6], "1100 to 1200": [6.8, 0.241, 0.8, 0.21, 16.1], "1200 to 1300": [3.3, 0.208, 0.3, 0.12, 5.3], "1300 to 1400": [0.6, 0.051, 0.0, 0.03, 1.3]}}, "dielectric_response": {"method": "Perturbation theory in r²SCAN+rVV10 by our DFT code, on a shifted 2×2×2 mesh, with the ions' part from the harmonic modes at Γ. One soft mode can dominate that part in a cell, so these are medians over every cell.", "known_error": "These weren't themselves checked against measurements. In 356 oxide cells both constants were a median 2% above those of a method in VASP, whose static constant erred by about 25% against measured oxides. That one was 1.6 to 1.8 times too high for five of nine films with much La or Zr, and only 0.4 to 0.6 of the four highest measured constants, those of Nb₂O₅, SrTa₂O₆, LaLuO₃ and a bismuth borate.", "electronic_dielectric_constant": 2.31, "static_dielectric_constant": 5.05, "mean_born_charges_e": {"O": -1.61, "P": 3.45, "Si": 3.29, "Zn": 2.01}}, "run_times": ["r²SCAN+rVV10 relaxation, perturbation theory with a field and Allen–Feldman sums in our DFT code, 6 runs (96 to 103 atoms): 361 to 536 s each on 16 vCPUs (AMD EPYC)."]}